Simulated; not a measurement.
{"formula": "BeP", "space_group": "C2/m", "property": "refractive index and optical absorption", "method": {"name": "r²SCAN by independent particles, moved to HSE06's gap, without excitons, local fields, phonons or spin–orbit coupling", "program": "dft", "known_error": "In our tests on 54 crystals with direct gaps over 1.2 eV, it missed the refractive index measured below the gap by 3% on average, while Abbe numbers were about a quarter too high, and absorption near the edge was often only half the measured."}, "notes": ["Local fields, which are strong in a molecule or a molecular ion, would lower the index most along its bonds, and can halve the birefringence.", "Coordinates of k are in the reciprocal axes of the conventional cell."], "caution": "The crystal's structure or ground state is in some doubt; see the notes after the results.", "structure": {"cell": {"a": 4.985, "b": 5.498, "c": 4.996, "beta": 119.49}, "sites": [["Be", "4g", 0, 0.2132, 0], ["P", "4i", 0.1729, 0, 0.7435]], "relaxed_in": "r²SCAN", "starting_structure": "a calculated one from the Alexandria database"}, "values": {"refractive_index_at_long_wavelengths": 3.03, "electronic_permittivity": 9.21, "refractive_index_at_589_nm": 3.46, "refractive_index_at_589_nm_by_polarisation": {"at 26° from a": 3.13, "along b": 3.18, "at 56° from c": 4.0}, "birefringence_at_long_wavelengths": 0.605, "birefringence_at_589_nm": 0.879, "abbe_number": null, "onset_of_direct_absorption_at_1_per_μm_eV": 2.28, "onset_above_band_gap_eV": 1.54, "onset_of_direct_absorption_at_10_per_μm_eV": 2.59, "direct_absorption_at_589_nm_per_μm": 0, "efficiency_of_an_ideal_solar_cell_0.5_μm_thick_by_direct_absorption_percent": 3.5}, "ground_state": {"method": "r²SCAN", "program": "dft", "energy_above_hull_meV_per_atom": 65, "magnetic_order": "none"}, "notes_on_the_results": {"notes": ["Every transition is moved up by 0.38 eV, which makes the least direct gap 2.25 eV, as in HSE06. The band gap in HSE06 is 0.74 eV, and without phonons nothing is absorbed between the two.", "The transition across r²SCAN's least direct gap, at a point near k = (0.18, 0, 0.32), is allowed: its Kane energy 2|p|²/m is 2.52 eV, as a mean over polarisations.", "Some polarisation reaches 1 per μm at 2.25 eV, and at 2.38 eV all of them do, a spread of 0.13 eV. The first polarisation lies nearly perpendicular to the bc plane and the last along b, 90° apart.", "Up to 9 eV, the mean ε₂, smoothed by 0.1 eV, has peaks of 8.9 at 3.6 eV and 17 at 5.7 eV.", "The mean index rises by 0.4947 from 656 to 486 nm, for an Abbe number of 5.0, which doesn't count, since the crystal absorbs at or near those wavelengths.", "Sunlight (AM1.5G) offers 58.4 mA/cm² above the band gap of 0.74 eV, of which a film 500 nm thick on a mirror, with no reflection at its front, absorbs 9.3 by direct transitions. With only the radiative loss of a perfect absorber with that gap, a film's efficiency would be 3.5%. With so indirect a gap a real film also absorbs with a phonon's help, as silicon does, and could be far more efficient.", "The onsets share the error of HSE06's gap. In our tests on 27 semiconductors to which it gave under 1 eV, HSE06 missed the measured gap by 0.2 eV on average.", "The remaining notes are on the crystal's structure and ground state.", "In r²SCAN, a gap as narrow as this crystal's is often half the real one, or less."]}, "run_times": {"this_property": ["HSE06 single point with band energies (4 atoms, 288 k-points, bands at 6 k-points): 10 s on 16 vCPUs (Intel Xeon).", "r²SCAN single point with independent-particle optics (4 atoms, 512 k-points, 256-point k-mesh for the optics, 21 bands, k·p interpolation between the k-points): 13 s on 4 vCPUs (Intel Xeon).", "r²SCAN single point with independent-particle optics (4 atoms, 512 k-points, 1 k-point for the optics, 7 empty bands): 9 s on 4 vCPUs (Intel Xeon).", "Together these used 4.1 vCPU-minutes."]}}